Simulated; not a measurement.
{"formula": "SrAg3As2", "space_group": "C2/m", "property": "pair of antisites", "of": {"defect": "two of Ag, As and Sr on each other's sites", "charge": 0}, "method": {"name": "r²SCAN supercell, relaxed in a fixed cell", "program": "dft", "known_error": "It wasn't checked against measurement; in our tests larger cells changed it by up to 0.52 eV, and may change it by more where the two atoms aren't neighbours or leave their sites."}, "notes": ["An element's sites are numbered in the order in which the structure lists them."], "structure": {"cell": {"a": 16.483, "b": 4.393, "c": 7.915, "beta": 115.71}, "sites": [["Sr", "4i", 0.1444, 0, 0.0617], ["Ag", "4i", 0.0538, 0, 0.3945], ["Ag", "4i", 0.3112, 0, 0.559], ["Ag", "4i", 0.4001, 0, 0.3186], ["As", "4i", 0.2012, 0, 0.7215], ["As", "4i", 0.4829, 0, 0.8274]], "relaxed_in": "r²SCAN", "starting_structure": "a calculated one from the Alexandria database"}, "values": {"energy_to_exchange_two_nearby_atoms_eV": null}, "ground_state": {"method": "r²SCAN", "program": "dft", "energy_above_hull_meV_per_atom": 29, "magnetic_order": "none"}, "notes_on_the_results": {"notes": ["Its energy isn't settled. A pair that lies 2.64 eV above the cheapest fails a check. The supercell's run with both atoms back on their own sites didn't finish, so it isn't known how much the crystal itself gains by distorting. Of the 28 atoms over 5.1 Å away, it moves 1 by more than the 0.5 Å that is allowed. The largest such move is Ag's 3.18 Å, so the supercell may be too small for it, or the crystal unstable. In a supercell of 72 atoms that repeats every 10.8 Å, the calculation gave 1.07 eV for the exchange of Ag3–As2 (2.64 Å). A lone swap's energy in this crystal may be very different, so nothing here counts as a value. A learned potential (PET-OMat) gave DFT its first guess. As2–Sr (3.33 Å), As2–Sr (3.41 Å), As1–Sr (3.23 Å) and As1–Sr (3.21 Å) don't count, since on relaxing one of the two atoms goes back to its own site."]}, "run_times": {"this_property": ["The learned potential PET-OMat, relaxations of a supercell with an antisite pair, 2 runs (72 atoms): 86 s (5 defect positions) and 1.7 min (16 defect positions) on 16 vCPUs.", "r²SCAN relaxation in a fixed cell, 18 runs (72 atoms, 12 k-points): from 55 s (5 steps) to 7.8 min (21 steps) on 16 vCPUs, summing to 63 min.", "r²SCAN single point, 37 runs: from 67 s to 5.2 min (both of those: 72 atoms, 12 k-points, spin-polarised) on 16 vCPUs, summing to 1.7 h.", "r²SCAN single point (12 atoms, 72 k-points): 18 s on 4 vCPUs (Intel Xeon).", "r²SCAN relaxation in a fixed cell, stopped by an error, 2 runs (72 atoms, 12 k-points): 19 to 22 min each on 16 vCPUs (Intel Xeon).", "r²SCAN relaxation in a fixed cell, stopped by an error (72 atoms, 12 k-points): 46 min on 32 vCPUs (Intel Xeon).", "Together these used 81 vCPU-hours.", "Its runs, timed or not, include those on the perfect crystal."]}}